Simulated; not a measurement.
{"formula": "NpGa3", "space_group": "Pm-3m", "property": "electric field gradients and quadrupole couplings", "method": {"name": "r²SCAN", "program": "dft", "known_error": "In our tests on 74 crystals, none a known magnet or with a U, 83 quadrupole couplings lay typically 10% from the measured ones, but small ones can be far off, and in four salts with nearly degenerate d orbitals Fe's Mössbauer splittings were mostly 1.6 to 3 times too large."}, "notes": ["The gradients are for atoms at rest. Vzz is the tensor's principal value of largest size. A coupling is the size of eQVzz/h, for the isotope's tabulated quadrupole moment Q (Stone, IAEA, INDC(NDS)-0833, 2021).", "Spin–orbit coupling is left out, which can move the gradients at and beside Np. In our tests it moved some heavy elements' by next to nothing, and Bi's in Bi₂Se₃ by over half.", "The gradients are those of the magnetic state, whose order, uneven filling of the orbitals or slight distortion can give a site a gradient or an asymmetry that the structure's symmetry forbids. Where it makes a site's atoms differ, the largest is given. An NQR line leaves out the hyperfine field of that order, which would split it.", "The remaining notes are on the crystal's structure and ground state.", "A real form can lie above another if it is made at high pressure or temperature. DFT can also misrank two forms, as r²SCAN puts rutile above anatase, and hcp Co above bcc.", "A partly filled 5f shell has several states in r²SCAN, and a calculation can end in one that is up to 0.1 eV per atom above the lowest, with another gap and another ranking of the magnetic orders. In our tests, r²SCAN's volumes for metals with moments on uranium, plutonium or americium ran from 6% too small to 15% too large.", "The ground state's moments on neptunium are the spins alone, without the orbital moments that spin–orbit coupling brings. The real moments on neptunium, and their order, may be quite different, and in many such metals they vanish.", "DFT can miss strong correlation in the 5f bands of neptunium, so the real states at the Fermi level may be quite different.", "r²SCAN can give a metal moments that are too large, or that the real one lacks, and can choose the wrong order."], "values": {"sites": {"Np": {"Vzz_1e21_V_per_m2": null}, "Ga": {"Vzz_1e21_V_per_m2": 8.8, "asymmetry": 0.23, "Vzz_axis": "along ⟨100⟩", "isotope": "69Ga", "quadrupole_coupling_size_MHz": 36.4, "highest_NQR_line_MHz": 18.4}}}, "structure": {"cell": {"a": 4.262}, "sites": [["Np", "1a", 0, 0, 0], ["Ga", "3c", 0, 0.5, 0.5]], "relaxed_in": "r²SCAN", "starting_structure": "a measured one from the Crystallography Open Database"}, "ground_state": {"method": "r²SCAN", "program": "dft", "energy_above_hull_meV_per_atom": 57, "magnetic_order": "antiferromagnetic"}, "notes_on_the_results": {"notes": ["In 10²¹ V/m², Vzz comes out as −3.1 (asymmetry 0.00) at Np. That isn't given as a value, since the f shell may be partly filled, and this calculation can't be relied on for which of its orbitals are filled.", "By Löwdin's projections, Ga's p orbital along the axis of Vzz holds 0.53 electrons, and the two across it 0.68 each on average. These counts move charge from anions to cations, so they compare only between sites with like neighbours, and to about 0.03 electron. In our tests an imbalance of under 0.2 electron followed the gradient poorly.", "The remaining notes are on the crystal's structure and ground state.", "The crystal lies 57 meV per atom above another structure of this formula, one built by analogy in space group P6_3/mmc."]}, "run_times": {"this_property": ["r²SCAN single point with electric field gradients, 2 runs (8 atoms, spin-polarised): 60 s (1,296 k-points) and 1.7 min (2,560 k-points) on 16 vCPUs (AMD EPYC).", "r²SCAN single point (8 atoms, 512 k-points, spin-polarised): 79 s on 4 vCPUs (AMD EPYC).", "Together these used 48 vCPU-minutes."]}}